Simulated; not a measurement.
{"formula": "Ba3CaPb2O6", "space_group": "P-3m1", "property": "spin–orbit splittings at the band edges", "method": {"name": "r²SCAN with spin–orbit coupling", "program": "dft", "known_error": "In our tests on 11 semiconductors with no atom heavier than tellurium, r²SCAN's split-off energies were typically 5% under the measured ones (in Carrier and Wei, arXiv:cond-mat/0403409), while its gaps are usually too narrow, and its spin splittings have had only one test against measurement (Sakano et al., arXiv:1205.3005)."}, "notes": ["The bands, and so the gap, were made self-consistent with spin–orbit coupling, with no atom moved.", "The crystal has an inversion, which with time reversal keeps every level twofold, so no band's spins are split.", "The remaining notes are on the crystal's structure and ground state.", "The gap in r²SCAN is typically 20 to 30% too narrow, by our tests."], "structure": {"cell": {"a": 6.219, "c": 7.011}, "sites": [["Ba", "1a", 0, 0, 0], ["Ba", "2d", "1/3", "2/3", 0.3925], ["Ca", "1b", 0, 0, 0.5], ["Pb", "2d", "1/3", "2/3", 0.874], ["O", "6i", 0.1709, 0.8291, 0.6978]], "relaxed_in": "r²SCAN", "starting_structure": "a calculated one from the Alexandria database"}, "values": {"r²SCAN_gap_without_the_coupling_eV": 2.71, "r²SCAN_gap_with_the_coupling_eV": 2.7, "valence_top_at": "Γ", "conduction_bottom_at": "K", "valence_spin_splitting_meV": 0, "valence_spin_splitting_coefficient_α_eV_Å": 0, "conduction_spin_splitting_meV": 0, "conduction_spin_splitting_coefficient_α_eV_Å": 0}, "ground_state": {"method": "r²SCAN", "program": "dft", "energy_above_hull_meV_per_atom": 18, "magnetic_order": "none"}, "notes_on_the_results": {"notes": ["Without the coupling, neither edge is a threefold level that lies clear of the other bands, so no split-off energy is given."]}, "run_times": {"this_property": ["r²SCAN+SOC single point with band energies (12 atoms, 4×4×4 k-mesh, with a search for the band edges over many further k-points): 11 s on 16 vCPUs (Intel Xeon)."]}}